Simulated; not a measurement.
{"formula": "La2Ni4InGe3", "space_group": "P-4m2", "property": "optical response and colour of a metal", "method": {"name": "r²SCAN", "program": "dft", "known_error": "In our tests on 21 metals, its reflectance near 633 nm missed the measured one by 4 percentage points in the median, but by 19 to 28 in copper, TiN and AuAl₂, and in an earlier test by 38 in VN."}, "notes": ["The spectrum is that of independent particles, without local fields or spin–orbit coupling. The free electrons' damping isn't calculated, but taken as 0.1 eV. The transitions between bands are smeared by 0.1 eV, and their lifetimes, which would smooth peaks and dips, are left out.", "A reflectance is a flat surface's at normal incidence, and the colour is that of its mirror reflection in daylight. They and ε are means over polarisations. The film is free-standing and has that mean ε, and the sunlight is AM1.5G. The sphere is far smaller than the wavelength, and a value for a range is a mean over photon energy.", "r²SCAN misplaces the f levels of La, so the transitions from or to them are unreliable.", "The lowest plasmon is taken as the first energy at which ε₁ rises through zero with an ε₂ under 2, or under 5 if that zero is sharp. The strongest peak of energy loss can lie far higher. Over 8 eV ε₁ often grazes zero, so the plasmon can be many eV wide, and another zero could have counted. Its energy hasn't been tested against measurement."], "structure": {"cell": {"a": 4.237, "c": 9.935}, "sites": [["La", "2g", 0, 0.5, 0.238], ["Ni", "1a", 0, 0, 0], ["Ni", "1b", 0.5, 0.5, 0], ["Ni", "2g", 0, 0.5, 0.6414], ["In", "1c", 0.5, 0.5, 0.5], ["Ge", "1d", 0, 0, 0.5], ["Ge", "2g", 0, 0.5, 0.8812]], "relaxed_in": "r²SCAN", "starting_structure": "a calculated one from the Alexandria database"}, "values": {"unscreened_plasma_energy_of_free_electrons_eV": 4.08, "least_unscreened_plasma_energy_over_polarisations_eV": 3.28, "polarisation_of_plasmon_and_onset": "across c", "lowest_plasmon_eV": 14.28, "interband_onset_eV": null, "reflectance_percent": {"450 nm": 39, "550 nm": 47, "633 nm": 50, "650 nm": 51}, "permittivity_at_633_nm": {"ε1": -1.2, "ε2": 14}, "interband_ε2": {"0.5 eV": 72, "0.75 eV": 32, "1 eV": 23, "1.25 eV": 17, "1.5 eV": 16, "2 eV": 14, "3 eV": 9.9, "5 eV": 8.9}, "plasmonic_quality_−ε1/ε2_at_633_nm": 0.09, "colour_CIELAB": {"L*": 74, "a*": 1, "b*": 8, "C*": 8}, "sunlight_absorbed_by_an_opaque_piece_percent": 43, "daylight_through_a_10_nm_film_percent": 35, "width_of_hyperbolic_range_eV": 0.0, "absorption_of_a_small_sphere_in_water_um2_per_um3": {"400 to 700 nm": 21, "700 to 1350 nm": 7.5}, "mean_interband_ε2_from_800_to_2500_nm": 27}, "ground_state": {"method": "r²SCAN", "program": "dft", "energy_above_hull_meV_per_atom": 13, "magnetic_order": "none"}, "notes_on_the_results": {"notes": ["The free electrons' plasma energy is 4.08 eV (4.4 across c and 3.3 along c). The plasmon is given for light polarised across c, where the crystal conducts best. That polarisation's ε₁ first rises through zero at 2.66 eV, but with an ε₂ of 9.3 that is too damped to count as a plasmon. The lowest zero that is sharp, or has little loss, is the plasmon at 14.28 eV.", "For light polarised across c, the ε₂ of the transitions between bands is already over 1 at 0.3 eV, the lowest energy that is looked at, so no onset is given. A clear window, in which it stays under 1 just above the plasmon, is looked for only where the plasmon lies under 5 eV.", "At 633 nm, depending on the polarisation, it reflects 52% across c and 45% along c, a contrast of 7 points.", "The absorption of a small sphere of it in water has no strong, clear peak between 0.5 and 5 eV, but rises to 52 μm² per μm³ by 5 eV. The sphere's plasmon needs ε₁ near −3.5 and a small ε₂.", "From 4.43 eV to 5.15 eV, ε₁ is negative for one polarisation and positive for another, and that is the widest of several such stretches. But to count as hyperbolic it has to be larger in size than ε₂ in both, and no such range is 0.05 eV wide. Within that stretch it comes nearest at 4.73 eV, where ε is −1.3 + 8.7i across c and 1.3 + 9.2i along c."]}, "run_times": {"this_property": ["r²SCAN single point with independent-particle optics (10 atoms, 300 k-points, 75-point k-mesh for the optics, 175 bands, k·p interpolation between the k-points): 93 s on 4 vCPUs (AMD EPYC)."]}}